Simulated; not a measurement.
{"material": "PtAl₂ on O-terminated diamond(001)", "family": "contacts to diamond", "design": {"semiconductor": "diamond", "face": "(001)", "contact": "PtAl2", "termination": "O"}, "name": "PtAl₂ on O-terminated diamond(001)", "semiconductor": "diamond", "semiconductor_face": "(001)", "contact": "PtAl2", "contact_structure": "relaxed from COD 9009032", "contact_space_group": "Fm-3m", "spin": "none, so any magnetic order is left out", "terminating_element": "O", "segregated_element": null, "method": "Periodic cells of alternating semiconductor and contact, each with two interfaces and its own orientation of the contact, which takes the strain. The learned potential PET-MAD chose each cell's endings and arrangement. Our DFT code then relaxed all but the semiconductor's middle in r²SCAN (PAW, 480 eV). A barrier joins r²SCAN's Fermi level to the bulk's HSE06 band edges through the electrostatic potential in that middle, with spin–orbit coupling in the valence edge. It and the interface energy are means of the cell's two interfaces. The interface energy is against the bulk semiconductor and the strained contact, whose strain energy is the learned potential's, at the chemical potentials given, which are in the middle of any range that is left free, and against the pure element for any added atoms. That with no reservoir has each cell at the potentials that favour it least, of those that the two crystals allow. A relaxation has settled once its forces are under 0.12 eV/Å and the next step promises under 0.03 eV, or once they are under 0.35 eV/Å and two steps have gained under 0.03 eV.", "check_against_measurements": {"summary": "This method failed its comparison with measurements on such contacts. Against published hole barriers of 38 contacts on bare or terminated diamond, it was 0.62 eV off (root mean square), and 0.31 eV too high on average. The difference between two contacts or terminations was 0.66 eV off, which ties with the 0.67 eV of predicting none. Compounds and interface energies are unchecked. That comparison came before terminated faces were made to keep their order, and a rerun of most of those cases was no better. The calculated gap is 5.30 eV, against a measured 5.47 (as quoted by Baumann and Nemanich, Journal of Applied Physics 83, 2072, 1998). So these values are this method's, and aren't known to be a real contact's.", "properties": {}}, "notes": ["with one cell, the barrier is that of the arrangement found, and another search could give a different one", "the interface energy includes the added atoms' binding, against their own gas or crystal, so it can be negative", "every interface is clean and at 0 K; the search lets the outer 3 to 4 Å of each crystal mix, which for a reactive metal can take up most or all of the contact, as that may be only 11 Å thick", "the search is short and can miss the lowest arrangement, and the barriers have no image lowering or band bending", "the k-mesh is shifted to leave out the zone's centre, so states at a band's very edge aren't sampled; a negative barrier means that the Fermi level lies in the band, and its size is rough", "VASP supplied the band edges' small steps from the k-mesh to the true extrema, and the spin–orbit shift", "each face has one terminating atom for each of its outer atoms, and the search favoured arrangements that keep that layer on it under the contact"], "electron_barrier_eV": 2.75, "hole_barrier_eV": 2.55, "hse06_band_gap_eV": 5.3, "interface_energy_J_per_m2": -2.68, "interface_energy_with_no_reservoir_J_per_m2": -1.94, "values_are": "means over the cells", "cells_without_a_result": 0, "barrier_standard_error_eV": 0.52, "barrier_standard_error_is": "from the 0.52 eV by which such a contact's cells usually scatter", "chemical_potentials_against_the_elements_eV": {"C": 0.0, "Pt": -1.45, "Al": -0.73}, "cells": [{"contact_face": "(100)", "contact_strains_percent": [-4.7, -4.7], "area_angstrom2": 31.7, "formula": "C105Al20O10Pt8", "electron_barrier_eV": 2.75, "hole_barrier_eV": 2.55, "interface_energy_J_per_m2": -2.68, "rough_electron_barriers_at_the_semiconductors_upper_and_lower_faces_from_the_field_in_its_middle_eV": [2.39, 3.11], "k_mesh": [6, 6, 1], "largest_force_eV_per_angstrom": 0.144, "relaxation_settled": true, "thickest_mixed_layer_angstrom": 0.0, "contact_atoms": 28, "contact_atoms_over_3.6_angstrom_from_the_semiconductors": 21, "structure_from_the_learned_potential": {"lattice_angstrom": [[2.518, 5.035, 0.0], [-5.035, 2.518, 0.0], [0.613, 0.123, 35.347]], "species": ["Al", "Al", "Al", "Al", "Al", "Pt", "Pt", "Al", "Al", "Al", "O", "O", "O", "O", "O", "C", "C", "C", "C", "C", "C", "C", "C", "C", "C", "C", "C", "C", "C", "C", "C", "C", "C", "C", "C", "C", "C", "C", "C", "C", "C", "C", "C", "C", "C", "C", "C", "C", "C", "C", "C", "C", "C", "C", "C", "C", "C", "C", "C", "C", "C", "C", "C", "C", "C", "C", "C", "C", "C", "C", "C", "C", "C", "C", "C", "C", "C", "C", "C", "C", "C", "C", "C", "C", "C", "C", "C", "C", "C", "C", "C", "C", "C", "C", "C", "C", "C", "C", "C", "C", "C", "C", "C", "C", "C", "C", "C", "C", "C", "C", "C", "C", "C", "C", "C", "C", "C", "C", "C", "C", "O", "O", "O", "O", "O", "Al", "Al", "Al", "Al", "Pt", "Pt", "Al", "Al", "Al", "Al", "Pt", "Pt", "Al", "Al", "Al", "Al", "Pt", "Pt"], "cartesian_positions_angstrom": [[-0.16, 5.261, -16.052], [-3.525, 2.217, -14.505], [0.348, 3.211, -14.43], [-2.326, 4.563, -14.68], [-0.861, 0.856, -14.067], [-0.508, 5.191, -13.179], [-3.805, 4.054, -12.748], [-0.117, 3.419, -11.521], [-3.422, 1.904, -11.53], [-2.848, 4.671, -10.506], [1.035, 3.616, -10.193], [-1.321, 3.711, -10.148], [-1.824, 6.249, -10.084], [-0.103, 1.248, -9.649], [-2.311, 1.305, -9.644], [-1.072, 6.296, -8.951], [-3.86, 3.815, -8.939], [0.756, 3.759, -8.842], [-0.86, 3.757, -8.802], [-1.198, 1.259, -8.807], [-3.753, 2.539, -8.074], [-1.207, 5.047, -8.03], [1.173, 2.516, -8.005], [1.22, 5.02, -7.997], [-1.212, 2.518, -7.951], [-2.53, 5.041, -7.174], [-2.514, 7.512, -7.157], [-2.51, 2.546, -7.141], [-0.001, 5.064, -7.076], [-0.006, 2.494, -7.042], [-2.511, 6.284, -6.255], [-2.518, 3.782, -6.252], [-2.517, 1.277, -6.222], [-0.002, 1.234, -6.216], [0.001, 3.785, -6.194], [-3.773, 3.766, -5.347], [-1.264, 3.784, -5.336], [1.266, 3.777, -5.336], [-1.26, 6.299, -5.345], [-1.26, 1.251, -5.33], [-1.261, 5.039, -4.45], [-3.774, 5.029, -4.453], [-1.261, 2.517, -4.449], [-3.774, 2.517, -4.449], [1.259, 5.032, -4.441], [0.0, 5.036, -3.561], [-2.518, 2.518, -3.561], [-2.518, 5.036, -3.561], [0.0, 0.0, -3.561], [0.0, 2.518, -3.561], [0.0, 6.294, -2.67], [-2.518, 3.777, -2.67], [-2.518, 6.294, -2.67], [0.0, 1.259, -2.67], [0.0, 3.777, -2.67], [1.259, 3.777, -1.78], [-1.259, 1.259, -1.78], [-1.259, 3.777, -1.78], [-1.259, 6.294, -1.78], [-3.777, 3.777, -1.78], [1.259, 5.036, -0.89], [-1.259, 2.518, -0.89], [-1.259, 5.036, -0.89], [-3.777, 2.518, -0.89], [1.259, 2.518, -0.89], [-2.518, 5.036, 0.0], [0.0, 0.0, 0.0], [0.0, 2.518, 0.0], [0.0, 5.036, 0.0], [-2.518, 2.518, 0.0], [-2.518, 6.294, 0.89], [0.0, 1.259, 0.89], [0.0, 3.777, 0.89], [-2.518, 1.259, 0.89], [-2.518, 3.777, 0.89], [-1.259, 3.777, 1.78], [-1.259, 6.294, 1.78], [-3.777, 3.777, 1.78], [1.259, 3.777, 1.78], [-1.259, 1.259, 1.78], [-1.259, 5.036, 2.67], [-3.777, 2.518, 2.67], [1.259, 2.518, 2.67], [1.259, 5.036, 2.67], [-1.259, 2.518, 2.67], [0.0, 2.518, 3.561], [0.0, 5.036, 3.561], [-2.518, 2.518, 3.561], [-2.518, 5.036, 3.561], [0.0, 0.0, 3.561], [-2.517, 1.26, 4.448], [-0.002, 1.258, 4.451], [-2.517, 6.297, 4.449], [-2.521, 3.774, 4.447], [0.002, 3.779, 4.446], [-1.258, 3.773, 5.327], [-1.256, 6.294, 5.338], [1.263, 3.777, 5.341], [-1.264, 1.25, 5.341], [-3.78, 3.77, 5.341], [-3.78, 5.029, 6.206], [-1.241, 5.032, 6.207], [-1.28, 2.511, 6.218], [1.273, 5.04, 6.252], [-3.785, 2.512, 6.253], [-2.494, 5.039, 7.06], [-0.033, 2.494, 7.077], [0.032, 5.014, 7.119], [-2.554, 2.522, 7.144], [0.013, -0.004, 7.19], [0.017, 3.725, 7.947], [-2.537, 3.839, 7.988], [0.002, 6.257, 8.03], [-2.53, 6.238, 8.021], [-0.0, 1.293, 8.088], [-1.257, 3.754, 8.754], [1.234, 3.382, 8.838], [-3.76, 4.316, 8.884], [-1.262, 6.227, 8.869], [-1.272, 1.366, 8.943], [-1.289, 2.641, 9.568], [-1.22, 4.797, 9.658], [-3.761, 1.979, 9.877], [1.188, 5.682, 10.191], [-3.645, 4.167, 10.371], [1.026, 3.785, 10.862], [0.027, 1.054, 11.471], [-2.688, 1.864, 11.39], [-1.941, 4.585, 11.435], [-0.862, 2.89, 12.737], [-2.234, 6.587, 12.76], [-0.294, 0.957, 14.384], [-2.798, 2.222, 14.351], [0.962, 3.477, 14.42], [-1.536, 4.746, 14.396], [0.319, 5.384, 15.975], [-3.406, 4.091, 15.943], [-2.845, 2.261, 17.531], [0.964, 3.427, 17.476], [-0.244, 0.978, 17.43], [-1.586, 4.726, 17.555], [-0.921, 2.763, 19.202], [-2.267, 6.688, 19.198]]}, "structure_relaxed_in_r2scan": {"lattice_angstrom": [[2.518, 5.035, 0.0], [-5.035, 2.518, 0.0], [0.535, 0.232, 35.257]], "species": ["Al", "Al", "Al", "Al", "Al", "Pt", "Pt", "Al", "Al", "Al", "O", "O", "O", "O", "O", "C", "C", "C", "C", "C", "C", "C", "C", "C", "C", "C", "C", "C", "C", "C", "C", "C", "C", "C", "C", "C", "C", "C", "C", "C", "C", "C", "C", "C", "C", "C", "C", "C", "C", "C", "C", "C", "C", "C", "C", "C", "C", "C", "C", "C", "C", "C", "C", "C", "C", "C", "C", "C", "C", "C", "C", "C", "C", "C", "C", "C", "C", "C", "C", "C", "C", "C", "C", "C", "C", "C", "C", "C", "C", "C", "C", "C", "C", "C", "C", "C", "C", "C", "C", "C", "C", "C", "C", "C", "C", "C", "C", "C", "C", "C", "C", "C", "C", "C", "C", "C", "C", "C", "C", "C", "O", "O", "O", "O", "O", "Al", "Al", "Al", "Al", "Pt", "Pt", "Al", "Al", "Al", "Al", "Pt", "Pt", "Al", "Al", "Al", "Al", "Pt", "Pt"], "cartesian_positions_angstrom": [[-0.176, 5.342, -16.098], [-3.529, 2.272, -14.524], [0.325, 3.305, -14.481], [-2.33, 4.643, -14.691], [-0.889, 0.928, -14.188], [-0.516, 5.256, -13.189], [-3.881, 4.131, -12.797], [-0.134, 3.45, -11.556], [-3.743, 1.979, -11.655], [-2.859, 4.636, -10.543], [1.028, 3.612, -10.202], [-1.327, 3.704, -10.148], [-1.825, 6.237, -10.084], [-0.112, 1.24, -9.638], [-2.308, 1.291, -9.637], [-1.053, 6.294, -8.967], [-3.867, 3.816, -8.939], [0.755, 3.758, -8.855], [-0.859, 3.758, -8.82], [-1.209, 1.262, -8.801], [-3.75, 2.535, -8.082], [-1.202, 5.041, -8.042], [1.175, 2.512, -8.012], [1.22, 5.017, -8.003], [-1.211, 2.525, -7.955], [-2.524, 5.05, -7.185], [-2.512, 7.513, -7.161], [-2.511, 2.546, -7.142], [0.001, 5.061, -7.076], [-0.003, 2.494, -7.045], [-2.513, 6.288, -6.257], [-2.52, 3.79, -6.258], [-2.52, 1.277, -6.222], [-0.0, 1.234, -6.219], [-0.001, 3.782, -6.198], [-3.773, 3.771, -5.346], [-1.265, 3.783, -5.34], [1.264, 3.777, -5.338], [-1.262, 6.297, -5.345], [-1.26, 1.255, -5.333], [-1.262, 5.037, -4.451], [-3.775, 5.034, -4.452], [-1.26, 2.519, -4.448], [-3.775, 2.517, -4.452], [1.26, 5.034, -4.446], [0.0, 5.036, -3.561], [-2.518, 2.518, -3.561], [-2.518, 5.036, -3.561], [0.0, 0.0, -3.561], [0.0, 2.518, -3.561], [0.0, 6.294, -2.67], [-2.518, 3.777, -2.67], [-2.518, 6.294, -2.67], [0.0, 1.259, -2.67], [0.0, 3.777, -2.67], [1.259, 3.777, -1.78], [-1.259, 1.259, -1.78], [-1.259, 3.777, -1.78], [-1.259, 6.294, -1.78], [-3.777, 3.777, -1.78], [1.259, 5.036, -0.89], [-1.259, 2.518, -0.89], [-1.259, 5.036, -0.89], [-3.777, 2.518, -0.89], [1.259, 2.518, -0.89], [-2.518, 5.036, 0.0], [0.0, 0.0, 0.0], [0.0, 2.518, 0.0], [0.0, 5.036, 0.0], [-2.518, 2.518, 0.0], [-2.518, 6.294, 0.89], [0.0, 1.259, 0.89], [0.0, 3.777, 0.89], [-2.518, 1.259, 0.89], [-2.518, 3.777, 0.89], [-1.259, 3.777, 1.78], [-1.259, 6.294, 1.78], [-3.777, 3.777, 1.78], [1.259, 3.777, 1.78], [-1.259, 1.259, 1.78], [-1.259, 5.036, 2.67], [-3.777, 2.518, 2.67], [1.259, 2.518, 2.67], [1.259, 5.036, 2.67], [-1.259, 2.518, 2.67], [0.0, 2.518, 3.561], [0.0, 5.036, 3.561], [-2.518, 2.518, 3.561], [-2.518, 5.036, 3.561], [0.0, 0.0, 3.561], [-2.52, 1.258, 4.45], [-0.001, 1.258, 4.451], [-2.516, 6.296, 4.45], [-2.518, 3.774, 4.449], [0.002, 3.778, 4.447], [-1.257, 3.775, 5.333], [-1.258, 6.301, 5.343], [1.264, 3.78, 5.339], [-1.264, 1.256, 5.341], [-3.779, 3.774, 5.34], [-3.78, 5.032, 6.207], [-1.243, 5.038, 6.211], [-1.278, 2.514, 6.222], [1.276, 5.043, 6.25], [-3.787, 2.518, 6.259], [-2.499, 5.049, 7.066], [-0.029, 2.514, 7.078], [0.035, 5.025, 7.116], [-2.551, 2.525, 7.146], [0.009, 0.005, 7.197], [0.021, 3.742, 7.952], [-2.543, 3.847, 7.993], [0.01, 6.265, 8.031], [-2.531, 6.245, 8.031], [0.007, 1.315, 8.087], [-1.26, 3.772, 8.752], [1.231, 3.398, 8.859], [-3.763, 4.333, 8.905], [-1.247, 6.213, 8.881], [-1.265, 1.389, 8.947], [-1.29, 2.668, 9.556], [-1.212, 4.85, 9.638], [-3.76, 2.001, 9.861], [1.256, 5.702, 10.146], [-3.657, 4.165, 10.38], [0.944, 3.921, 10.911], [-0.101, 1.24, 11.52], [-2.883, 2.165, 11.487], [-2.019, 4.78, 11.458], [-0.969, 3.084, 12.724], [-2.353, 6.758, 12.788], [-0.405, 1.143, 14.41], [-2.906, 2.403, 14.387], [0.842, 3.653, 14.431], [-1.645, 4.92, 14.445], [0.223, 5.553, 15.957], [-3.529, 4.281, 15.914], [-2.943, 2.441, 17.455], [0.859, 3.607, 17.434], [-0.346, 1.163, 17.378], [-1.701, 4.9, 17.512], [-1.033, 2.945, 19.154], [-2.354, 6.866, 19.147]]}}], "notes_on_the_results": {"notes": ["the search could add or remove atoms at the chemical potentials given, as if from a reservoir, and the interface energy includes what that gained; had the two crystals been their only source, with pure elements left over, the same cells would give −1.94 J/m², or less if those elements reacted in turn"]}, "run_times": ["structure search with the learned potential PET-MAD (143 atoms): 1,181 s on 16 vCPUs (AMD EPYC).", "r²SCAN relaxation in our DFT code (143 atoms): 160 s on 16 vCPUs (AMD EPYC).", "r²SCAN single point in our DFT code (143 atoms): 256 s on 16 vCPUs (AMD EPYC)."]}